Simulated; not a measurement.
{"formula": "Ba6Te3SeS2", "space_group": "C2/m", "property": "point defect", "of": {"defect": "interstitial H"}, "method": {"name": "HSE06 supercell at one k-point, with the atoms held where r²SCAN+rVV10 left them after a search in PBEsol, and corrected for its size", "program": "VASP 6.6.1, with our DFT code for the band gap and the permittivities, and pydefect 0.10.1 for the correction", "known_error": "Hydrogen's levels were 0.09 eV from measured ones on average in eight semiconductors."}, "notes": ["Charges from +1 to −1 were calculated, in a supercell of 48 atoms whose images lie 12.6 Å apart. There, at one mean-value k-point, away from Γ, VASP relaxed twelve defect structures with PBEsol, and then, with r²SCAN+rVV10, the best at each charge that the defect held. A relaxation stops, often at its first step in the second functional, once it is predicted to gain under 4 meV more in the first or 8 meV in the second, and that gain is counted. One that runs out of steps may have up to 50 meV left. The size correction (after Kumagai and Oba) uses a static permittivity of 12.1 to 12.3 by axis.", "Only its likeliest places were calculated, so a lower one may have been missed. Only the nearest neighbours are listed, so longer bonds may be left out.", "The remaining notes are on the crystal's structure and ground state.", "The gap in r²SCAN+rVV10 is typically 20 to 30% too narrow, by our tests.", "With spin–orbit coupling a gap in r²SCAN+rVV10 is usually too narrow, so it needn't be nearer the real one than the gap without."], "structure": {"cell": {"a": 8.233, "b": 14.259, "c": 8.277, "beta": 109.37}, "sites": [["Ba", "4i", 0.2376, 0, 0.729], ["Ba", "8j", 0.246, 0.3306, 0.73], ["Te", "2a", 0, 0, 0], ["Te", "4g", 0, 0.3351, 0], ["Se", "2d", 0, 0.5, 0.5], ["S", "4h", 0, 0.167, 0.5]], "relaxed_in": "r²SCAN+rVV10", "starting_structure": "a calculated one from the Alexandria database"}, "values": {"host_band_gap_eV": 2.35, "stable_charges": [1, -1], "transition_levels": [{"charges": "+1/-1", "above_valence_band_eV": 1.38, "below_conduction_band_eV": 0.97}]}, "ground_state": {"method": "r²SCAN+rVV10", "program": "our DFT code", "energy_above_hull_meV_per_atom": 26, "magnetic_order": "none"}, "notes_on_the_results": {"notes": ["VASP then ran HSE06 on four of the defect's structures and on the perfect cell, with the atoms held. Those are the states that were stable in r²SCAN or might become so, and the hybrid hasn't tested any other charge. The valence-band top is the perfect cell's highest level, moved by r²SCAN's step from its k-point to the true top, and the gap of 2.3 eV is HSE06's by our DFT code. These values leave out spin–orbit coupling, which narrows the ground state's gap by 0.23 eV.", "As the Fermi level rises through the gap, the defect's charge goes from +1 to −1. (+1/−1) lies 1.38 eV above the valence-band top and 0.97 eV below the conduction-band bottom. It takes more than one electron at once (negative U), and there the charge 0 lies 0.66 eV higher.", "Counting from the valence-band top, the study from r²SCAN+rVV10's energies, in the same gap, has (+1/−1) at 1.27 eV.", "At a charge of +1, it has 1 S at 1.36 Å. At a charge of −1, it has 4 Ba at 2.59 to 2.65 Å, 2 S at 3.11 Å and 1 Se at 3.12 Å."]}, "run_times": {"this_property": ["Our DFT code, r²SCAN single point, 2 runs (12 atoms): 15 s (3×3×3 k-mesh) and 36 s (100 k-points) on 4 vCPUs (AMD EPYC).", "Our DFT code, r²SCAN single point with band energies, 3 runs (12 atoms, 3×3×3 k-mesh): from 11 s (bands at 47 k-points) to 21 s (bands at 75 k-points) on 16 vCPUs (AMD EPYC), summing to 43 s.", "Our DFT code, HSE06 single point with band energies (12 atoms, 3×3×3 k-mesh, bands at 3 k-points): 3.8 min on 16 vCPUs (Intel Xeon).", "Our DFT code, r²SCAN single point with band energies (12 atoms, 36 k-points, bands at 4 k-points): 29 s on 4 vCPUs (Intel Xeon).", "Our DFT code, r²SCAN DFPT Γ-point phonons, permittivity and Born charges with their ground state (12 atoms, 32 k-points, further k-points of its own for the field's response): 98 s on 16 vCPUs (Intel Xeon).", "pydefect, finite-size charge corrections, 19 runs: 1 to 4 s each on 4 vCPUs, summing to 52 s.", "Its runs, timed or not, include those on the perfect crystal, and the semilocal search for the defect's structures."]}}